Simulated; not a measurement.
{"formula": "Ca2Ag4F9", "space_group": "C2/c", "property": "electric field gradients and quadrupole couplings", "method": {"name": "r²SCAN", "program": "dft", "known_error": "In our tests on 74 crystals, none a known magnet or with a U, 83 quadrupole couplings lay typically 10% from the measured ones, but small ones can be far off, and in four salts with nearly degenerate d orbitals Fe's Mössbauer splittings were mostly 1.6 to 3 times too large."}, "notes": ["The gradients are for atoms at rest. Vzz is the tensor's principal value of largest size. A coupling is the size of eQVzz/h, for the isotope's tabulated quadrupole moment Q (Stone, IAEA, INDC(NDS)-0833, 2021). A site's number counts its element's sites in the structure's order.", "The gradients are those of the magnetic state, whose order, uneven filling of the orbitals or slight distortion can give a site a gradient or an asymmetry that the structure's symmetry forbids. Where it makes a site's atoms differ, the largest is given. An NQR line leaves out the hyperfine field of that order, which would split it.", "The remaining notes are on the crystal's structure and ground state.", "Without a U, r²SCAN can turn an insulating oxide or halide with moments into a metal.", "r²SCAN can give a metal moments that are too large, or that the real one lacks, and can choose the wrong order."], "caution": "Some of these results are doubtful; see the notes after them.", "values": {"sites": {"Ag1": {"Vzz_1e21_V_per_m2": 7.06, "asymmetry": 0.29}, "Ag2": {"Vzz_1e21_V_per_m2": 3.96, "asymmetry": 0.89}, "Ca": {"Vzz_1e21_V_per_m2": -1.57, "asymmetry": 0.73, "Vzz_axis": "at 40° to its shortest bond (to F)", "isotope": "43Ca", "quadrupole_coupling_size_MHz": 1.55, "highest_NQR_line_MHz": 0.314}, "F1": {"Vzz_1e21_V_per_m2": -2.74, "asymmetry": 0.31}, "F2": {"Vzz_1e21_V_per_m2": 7.41, "asymmetry": 0.16}, "F3": {"Vzz_1e21_V_per_m2": 3.89, "asymmetry": 0.42}, "F4": {"Vzz_1e21_V_per_m2": 2.86, "asymmetry": 0.25}, "F5": {"Vzz_1e21_V_per_m2": 6.98, "asymmetry": 0.55}}}, "structure": {"cell": {"a": 10.32, "b": 6.229, "c": 13.716, "beta": 92.12}, "sites": [["Ag", "8f", 0.1563, -0.0102, 0.2253], ["Ag", "8f", 0.1618, -0.0031, 0.4881], ["Ca", "8f", 0.0227, 0.5276, 0.8716], ["F", "4e", 0, 0.7284, 0.25], ["F", "8f", 0.0123, 0.1004, 0.3788], ["F", "8f", 0.1412, 0.3728, 0.241], ["F", "8f", 0.1072, 0.3545, 0.5266], ["F", "8f", 0.2024, 0.3225, 0.9078]], "relaxed_in": "r²SCAN", "starting_structure": "a calculated one from the Alexandria database"}, "ground_state": {"method": "r²SCAN", "program": "dft", "energy_above_hull_meV_per_atom": 66, "magnetic_order": "ferromagnetic", "kind_of_order_is_decided_in_this_method": false}, "notes_on_the_results": {"notes": ["At Ag1, Ag2, F1, F2, F3, F4 and F5, a coarser mesh of k-points may change the gradient by up to a quarter, or by 0.04 × 10²¹ V/m² where it is small.", "Where the asymmetry is near 1, Vzz's sign and axis say little.", "The remaining notes are on the crystal's structure and ground state.", "The crystal's relaxation moved far from the starting structure.", "The magnetic order is undecided, since the lowest states are too close to rank with confidence.", "The ground state's Fermi level lies about 0.2 eV below a gap of about 1.9 eV, with 2 holes between them for every 30 atoms."]}, "run_times": {"this_property": ["r²SCAN single point with electric field gradients, 2 runs (30 atoms, spin-polarised): 62 s (120 k-points) and 2.0 min (243 k-points) on 16 vCPUs (AMD EPYC)."]}}